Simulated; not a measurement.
{"formula": "UAuSi", "space_group": "P-6m2", "property": "relaxed structure and formation energy", "method": {"name": "r²SCAN", "program": "dft", "known_error": "On compounds of Pa to Cm in our tests, with or without rVV10, it missed over 50 measured formation enthalpies by 0.07 to 0.08 eV per atom and 147 volumes by 2.2% on average."}, "notes": ["A learned potential took the relaxation's first steps, and DFT finished it. No distortion of lower symmetry was looked for, except any that an order of spins or orbitals brings, so the crystal may be unstable against one.", "The values with spin–orbit coupling rest on a further run, with no atom moved and the spins started along c. All the others leave it out. With Pa to Cm we haven't tested the coupling's effect on the formation energy, which can differ much between functionals.", "The hull is built from a list of measured and predicted phases of these elements, in the same method. Most of those were relaxed by a learned potential and then loosely by DFT, which in a few left the potential's cell as it was.", "In our tests the cohesive energies of 22 transition metals missed by 0.4 eV per atom on average, and a compound carries its elements' errors in proportion.", "In our tests the cohesive energies of Th to Cm missed by up to 1 eV per atom.", "The states at the Fermi level are averaged over about 0.1 eV.", "The formation energy is relative to α-U, fcc Au and diamond Si.", "A partly filled 5f shell has several states in r²SCAN, and a calculation can end in one that is up to 0.1 eV per atom above the lowest, with another gap and another ranking of the magnetic orders. In our tests, r²SCAN's volumes for metals with moments on uranium ran from 4% too small to 7% too large.", "The moments on uranium are the spins alone, without the orbital moment, which opposes the spin and is usually as large or larger. The real moments on uranium, and their order, may be quite different, and in many such metals they vanish.", "Uranium has no stable isotope, so this crystal is radioactive.", "DFT can miss strong correlation in the 5f bands of uranium, so the real states at the Fermi level may be quite different.", "r²SCAN can give a metal moments that are too large, or that the real one lacks, and can choose the wrong order."], "caution": "Some of these results are doubtful; see the notes after them.", "values": {"formation_energy_eV_per_atom": -0.494, "energy_above_hull_meV_per_atom": 0, "cohesive_energy_eV_per_atom": 5.01, "band_gap_eV": 0.0, "states_at_fermi_level_per_eV_per_atom": 0.75, "unenhanced_sommerfeld_coefficient_mJ_per_K2_per_mol_of_atoms": 1.76, "density_g_per_cm3": 12.04, "volume_Å3_per_atom": 21.29, "magnetic_order": "antiferromagnetic", "kind_of_order_is_decided_in_this_method": true, "net_moment_μB_per_formula_unit": 0.0, "formation_energy_with_spin_orbit_eV_per_atom": -0.524, "band_gap_with_spin_orbit_eV": 0.0, "states_at_fermi_level_with_spin_orbit_per_eV_per_atom": 0.84, "dimensions_of_bonding": 3, "is_polar": false, "nearest_neighbours_Å": {"Au–Si": 2.49, "U–Au": 3.18}, "neighbours": {"U": "6 Au at 3.18 Å and 6 Si at 3.18 Å", "Au": "3 Si at 2.49 Å and 6 U at 3.18 Å", "Si": "3 Au at 2.49 Å and 6 U at 3.18 Å"}, "shortest_distances_of_other_pairs_Å": {"U–U": 3.97, "Au–Au": 3.97, "Si–Si": 3.97}, "lowest_mixture_of_other_formulas": [{"formula": "U2AuSi3", "space_group": "Pmm2", "share_of_atoms": 0.667, "formation_energy_eV_per_atom": -0.477, "structure_is_from": "the Materials Project"}, {"formula": "UAu2", "space_group": "P6/mmm", "share_of_atoms": 0.333, "formation_energy_eV_per_atom": -0.482, "structure_is_from": "the Materials Project"}], "energy_above_that_mixture_meV_per_atom": -15}, "measured": ["Measured at an unlisted temperature: a = 4.195 Å and c = 3.972 Å (Pöttgen et al., Journal of Materials Chemistry, 1996; COD 7209397). The relaxed volume is 5.5% larger.", "Measured: volume 20.18 Å³/atom (diffraction)."], "structure": {"cell": {"a": 4.31, "c": 3.97}, "sites": [["U", "1a", 0, 0, 0], ["Au", "1d", "1/3", "2/3", 0.5], ["Si", "1f", "2/3", "1/3", 0.5]], "relaxed_in": "r²SCAN", "before_relaxation": {"source": "a measured one from the Crystallography Open Database", "space_group": "P-6m2", "cell": {"a": 4.195, "c": 3.972}, "sites": [["U", "1a", 0, 0, 0], ["Au", "1d", "1/3", "2/3", 0.5], ["Si", "1f", "2/3", "1/3", 0.5]]}}, "notes_on_the_results": {"notes": ["Its volume ends 5% larger than in the measured structure from which it began, which is beyond the usual error.", "Another structure of this formula, one from the Materials Project in space group C2/m, lies 20 meV per atom above the crystal.", "The relaxed crystal is itself among the listed phases, one from the Materials Project, and the Materials Project or the COD lists a sample in its space group.", "In its magnetic order, a distortion strains the crystal by up to 0.7% and shifts atoms by up to 0.03 Å, which is averaged out in the structure that is given."]}, "run_times": {"relaxation_and_ground_state": ["r²SCAN single point, 8 runs: from 13 s (3 atoms, 810 k-points, light settings) to 76 s (6 atoms, 500 k-points, spin-polarised, light settings) on 4 vCPUs (AMD EPYC), summing to 5.1 min.", "r²SCAN single point, 4 runs (spin-polarised): from 81 s (12 atoms, 360 k-points, light settings) to 4.3 min (12 atoms, 1,088 k-points) on 16 vCPUs (AMD EPYC), summing to 10 min.", "r²SCAN relaxation (3 atoms, 810 k-points, spin-polarised, 7 steps): 1.9 min on 4 vCPUs (AMD EPYC).", "r²SCAN relaxation, 4 runs (spin-polarised): from 71 s (6 atoms, 320 k-points, 5 steps) to 25 min (12 atoms, 168 k-points, 9 steps) on 16 vCPUs (AMD EPYC), summing to 38 min.", "r²SCAN relaxation (12 atoms, 1,088 k-points, spin-polarised, 3 steps): 24 min on 32 vCPUs (AMD EPYC).", "r²SCAN relaxation, with its SCF unconverged, 3 runs (12 atoms, spin-polarised): from 2.1 min (168 k-points) to 15 min (1,088 k-points) on 16 vCPUs (AMD EPYC), summing to 21 min.", "r²SCAN single point with band energies (12 atoms, 1,088 k-points, bands at 186 k-points, spin-polarised): 4.8 min on 16 vCPUs (AMD EPYC).", "r²SCAN single point with density of states (12 atoms, 72 k-points, 576-point k-mesh for the density of states, spin-polarised): 51 s on 16 vCPUs (AMD EPYC).", "r²SCAN+SOC single point with density of states (12 atoms, 72 k-points, 576-point k-mesh for the density of states): 8.8 min on 16 vCPUs (AMD EPYC).", "Together these used 35 vCPU-hours."]}}